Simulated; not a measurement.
{"formula": "CaPtTeO6", "space_group": "P312", "property": "infrared spectrum", "method": {"name": "r²SCAN, from the harmonic vibrations at Γ and the Born charges", "program": "dft", "known_error": "In our tests of r²SCAN on 200 measured infrared and Raman lines of 41 crystals, half of the frequencies were within 1.6% and nine in ten within 7%, soft ones worst, but no intensity was compared with a measurement."}, "notes": ["By symmetry, the optical modes are 3A1, seen in Raman spectra alone; 5A2, seen in infrared spectra alone; and 8E, seen in both Raman and infrared spectra.", "Only a few kinds of bond are examined in naming a mode's motion, so it may also stretch others.", "The lines are at their harmonic, transverse frequencies. Stability away from Γ wasn't calculated. Intensities are areas, averaged over directions and for a mole of the formula as it's written. A relative one has the largest as 100, and is null where symmetry forbids the line. Brackets give the direction of the field that is absorbed. Only the main shares of the kinetic energy are given.", "The values leave out spin–orbit coupling.", "The remaining notes are on the crystal's structure and ground state.", "In our tests on compounds of Rh, Ir, Pd, Pt or Au with oxygen or a halogen, the gap in r²SCAN was typically 30 to 50% narrower than HSE06's, which may itself be too wide."], "values": {"infrared_active_lines": 13, "strongest_line_cm-1": 512, "its_intensity_km_per_mol": 2746, "total_intensity_km_per_mol": 4926, "highest_polar_longitudinal_frequency_cm-1": 692, "lines": [{"frequency_cm-1": 164, "symmetry": "A2 (∥ c)", "relative_intensity": 3, "raman_active": false, "kinetic_energy": "Pt 37%, Te 34%, Ca 20%"}, {"frequency_cm-1": 195, "symmetry": "E (⊥ c)", "relative_intensity": 12, "raman_active": true, "kinetic_energy": "Ca 90%"}, {"frequency_cm-1": 202, "symmetry": "A2 (∥ c)", "relative_intensity": 4, "raman_active": false, "kinetic_energy": "O 43%, Ca 36%"}, {"frequency_cm-1": 243, "symmetry": "E (⊥ c)", "relative_intensity": 0, "raman_active": true, "kinetic_energy": "O 90%"}, {"frequency_cm-1": 278, "symmetry": "A2 (∥ c)", "relative_intensity": 3, "raman_active": false, "kinetic_energy": "O 52%, Ca 35%"}, {"frequency_cm-1": 301, "symmetry": "E (⊥ c)", "relative_intensity": 2, "raman_active": true, "kinetic_energy": "Te 52%, Pt 32%, O 16%"}, {"frequency_cm-1": 330, "symmetry": "E (⊥ c)", "relative_intensity": 10, "raman_active": true, "kinetic_energy": "O 92%"}, {"frequency_cm-1": 349, "symmetry": "A1", "relative_intensity": null, "raman_active": true, "kinetic_energy": "O 100%"}, {"frequency_cm-1": 512, "symmetry": "E (⊥ c)", "relative_intensity": 100, "raman_active": true, "kinetic_energy": "O 89%", "motion": "stretches Pt–O"}, {"frequency_cm-1": 552, "symmetry": "A2 (∥ c)", "relative_intensity": 0, "raman_active": false, "kinetic_energy": "O 94%", "motion": "stretches Te–O and Pt–O"}, {"frequency_cm-1": 587, "symmetry": "E (⊥ c)", "relative_intensity": 13, "raman_active": true, "kinetic_energy": "O 96%", "motion": "stretches Te–O"}, {"frequency_cm-1": 596, "symmetry": "A1", "relative_intensity": null, "raman_active": true, "kinetic_energy": "O 100%", "motion": "stretches Pt–O"}, {"frequency_cm-1": 598, "symmetry": "E (⊥ c)", "relative_intensity": 0, "raman_active": true, "kinetic_energy": "O 99%", "motion": "stretches Pt–O"}, {"frequency_cm-1": 614, "symmetry": "A2 (∥ c)", "relative_intensity": 25, "raman_active": false, "kinetic_energy": "O 81%", "motion": "stretches Pt–O and Te–O"}, {"frequency_cm-1": 668, "symmetry": "E (⊥ c)", "relative_intensity": 6, "raman_active": true, "kinetic_energy": "O 95%", "motion": "stretches Te–O"}, {"frequency_cm-1": 678, "symmetry": "A1", "relative_intensity": null, "raman_active": true, "kinetic_energy": "O 100%", "motion": "stretches Te–O"}]}, "structure": {"cell": {"a": 5.204, "c": 5.017}, "sites": [["Ca", "1a", 0, 0, 0], ["Pt", "1d", "1/3", "2/3", 0.5], ["Te", "1f", "2/3", "1/3", 0.5], ["O", "6l", 0.3677, 0.0099, 0.7133]], "relaxed_in": "r²SCAN", "starting_structure": "a calculated one, made by putting other elements into a structure from the Materials Project or the Crystallography Open Database and relaxing it with the learned potential PET-OMat"}, "ground_state": {"method": "r²SCAN", "program": "dft", "energy_above_hull_meV_per_atom": 0, "magnetic_order": "none"}, "notes_on_the_results": {"notes": ["The Born charges, as means over directions and each element's atoms, are 2.78 for Ca, 2.55 for Pt, 4.72 for Te and −1.68 for O. A line's dipole needn't follow from the mean Born charges, since their principal values run from 1.40 to 3.13 for Pt, from 2.64 to 5.76 for Te and from −2.55 to −0.80 for O."]}, "run_times": {"this_property": ["r²SCAN DFPT Γ-point phonons, permittivity and Born charges with their ground state (9 atoms, 150 k-points, further k-points of its own for the field's response): 20 s on 16 vCPUs (AMD EPYC)."]}}